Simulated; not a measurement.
{"formula": "Rb2K2HgAs2", "space_group": "R-3m", "property": "band gap", "method": {"name": "HSE06, without phonons or spin–orbit coupling, but for the values that name the coupling", "program": "dft", "known_error": "In our tests on 150 semiconductors to which it gave 1 to 4 eV, HSE06 missed the measured gap by 0.3 eV on average, and was up to about 1 eV too narrow in ionic ones."}, "notes": ["The change that spin–orbit coupling makes to the gap is from HSE06 made self-consistent with it.", "Coordinates of k are in the reciprocal axes of the conventional cell."], "structure": {"cell": {"a": 5.778, "c": 28.701}, "sites": [["Rb", "6c", 0, 0, 0.2064], ["K", "6c", 0, 0, 0.385], ["Hg", "3a", 0, 0, 0], ["As", "6c", 0, 0, 0.0864]], "relaxed_in": "r²SCAN+rVV10", "starting_structure": "a calculated one from the Open Quantum Materials Database"}, "values": {"band_gap_eV": 1.29, "gap_type": "indirect", "valence_top_at": "zone-boundary point k = (0.5, 0, 0.5)", "conduction_bottom_at": "Γ", "least_direct_gap_eV": 1.39, "least_direct_gap_at": "Γ", "band_gap_with_spin_orbit_eV": 1.29, "gap_type_with_spin_orbit": "indirect, but nearly direct", "least_direct_gap_with_spin_orbit_eV": 1.3}, "ground_state": {"method": "r²SCAN+rVV10", "program": "dft", "energy_above_hull_meV_per_atom": 4, "band_gap_eV": 0.92, "band_gap_with_spin_orbit_eV": 0.92, "magnetic_order": "none"}, "run_times": {"this_property": ["HSE06 single point with band energies, 2 runs (7 atoms): 5 s (16 k-points, bands at 1 k-point) and 37 s (64 k-points, bands at 2 k-points) on 16 vCPUs.", "HSE06+SOC single point with band energies (7 atoms, 16 k-points, bands at 1 k-point): 36 s on 16 vCPUs (AMD EPYC).", "Together these used 21 vCPU-minutes."]}}